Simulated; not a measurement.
{"formula": "MgInSn6", "space_group": "P4/mmm", "property": "plasma frequency and Fermi velocity", "method": {"name": "r²SCAN", "program": "The DFT code and BoltzTraP2 26.3.1", "known_error": "In our tests on 28 metals, its plasma frequencies missed the measured ones by 13% in the median and were mostly too high, most of all in the magnets Fe and FeSn, at 1.7 and 2.6 times the measured."}, "notes": ["BoltzTraP2 interpolated the bands from 4200 irreducible k-points. The sums over the Fermi surface are at 300 K, without spin–orbit coupling. The plasma frequency is Drude's, unscreened. All electrons are taken to have one mean free path λ, which isn't calculated. Correlations that make electrons heavier are left out.", "The remaining notes are on the crystal's structure and ground state.", "r²SCAN puts grey tin, the reference for Sn, about 0.1 eV per atom too far below white tin, the metal (against the real difference in Mehl et al., arXiv:2010.07168). So a metal's formation energy can be about 0.1 eV too high for each Sn atom, as our fit to measured intermetallics also finds, with a wide scatter. That changes its energy above the hull only where elemental Sn is a competing phase."], "values": {"plasma_frequency_eV": 7.64, "rms_fermi_velocity_1e5_m_per_s": 11.2, "resistivity_times_mean_free_path_1e-16_ohm_m2": 10.0, "lowest_plasma_frequency_eV": 7.51, "highest_plasma_frequency_eV": 7.9, "resistivity_times_mean_free_path_along_best_axis_1e-16_ohm_m2": 9.49, "resistivity_times_mean_free_path_along_worst_axis_1e-16_ohm_m2": 10.3}, "structure": {"cell": {"a": 4.548, "c": 10.174}, "sites": [["Mg", "1a", 0, 0, 0], ["In", "1b", 0, 0, 0.5], ["Sn", "1c", 0.5, 0.5, 0], ["Sn", "1d", 0.5, 0.5, 0.5], ["Sn", "4i", 0, 0.5, 0.2393]], "relaxed_in": "r²SCAN", "starting_structure": "a calculated one from the Alexandria database"}, "ground_state": {"method": "r²SCAN", "program": "dft", "energy_above_hull_meV_per_atom": 183, "magnetic_order": "none"}, "notes_on_the_results": {"notes": ["The plasma frequency is 7.51 eV in the ab plane and 7.90 along c, with a root mean square of 7.64. On their own k-mesh, these sums have 0.47 states per eV and atom at the Fermi level.", "The resistivity times λ is 10.3 × 10⁻¹⁶ Ω m² in the ab plane and 9.49 along c, with a harmonic mean of 10.0."]}, "run_times": {"this_property": ["r²SCAN single point with band energies, 2 runs (8 atoms, 216 k-points): 17 s (bands at 50 k-points) and 23 s (bands at 105 k-points) on 4 vCPUs (AMD EPYC).", "r²SCAN single point with band energies, 10 runs (8 atoms, 216 k-points): from 11 s (bands at 252 k-points) to 49 s (bands at 2,100 k-points) on 16 vCPUs (AMD EPYC), summing to 3.8 min.", "BoltzTraP2, band interpolation and Boltzmann transport, 5 runs (8 atoms, 7 bands): from 14 s (50 irreducible k-points) to 33 s (1,575 irreducible k-points) on 4 vCPUs (AMD EPYC), summing to 1.8 min.", "BoltzTraP2, band interpolation and Boltzmann transport (8 atoms, 7 bands, 4,200 irreducible k-points): 2.2 min on 32 vCPUs (AMD EPYC).", "Together these used 2.4 vCPU-hours."]}}